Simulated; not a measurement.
{"material": "amorphous Ti₃₆Ge₃₁Hf₂₆La₇ oxide", "family": "optical oxide films and glasses", "design": {"base": "Ti", "second": "Hf", "second_percent": 26, "third": "Ge", "third_percent": 31, "fourth": "La", "fourth_percent": 7}, "nominal_atomic_percent": {"Ge": 10.46, "Hf": 8.77, "La": 2.36, "O": 66.27, "Ti": 12.14}, "method": "One cell of this glass, which learned potentials quenched from the melt and DFT then relaxed. One cell's values scatter about the glass's. Springs kept the hot anions from pairing. So fast a quench leaves more disorder than a real glass has, and the composition may really crystallise or unmix. VASP then calculated the cells in r²SCAN+rVV10 at one k-point, without spin. A learned potential proposes how the ions follow a strain or a field, and directions in which it slides are pinned. That can leave one cell's modulus a fifth too high. The moduli are Voigt's averages, an upper bound. Neighbours are counted within 1.32 times the cation's usual distance to its three nearest anions, and their means are over the cations. The mean bond length averages each kind of bond's median. The formation energy is from the elements' crystals and molecules, with no correction. The electrons' responses are plain r²SCAN's. The spectrum is of independent electrons on a finer mesh, with the empty bands raised by HSE06's shift. Tauc's line is fitted where α is 30,000 to 200,000 per cm, and no gap is given where it ends well below the cells' lowest transitions. The index is at 633 nm, from ε∞ in a finite field, with that spectrum's dispersion.", "check_against_measurements": {"summary": "Against measurements on dense films and bulk glasses of oxides and oxynitrides, this method's mean error, and its root-mean-square error in a change, were: density 1% low and 5% (45 cases); Young's modulus 18% low and 21% (29 cases); index 1% high and 3% (34 cases); dielectric constant κ 3% low and 37% (76 cases); Tauc gap 13% low and 23% (31 cases, and 1 with no value). Over amorphous materials of all sorts, they were 1% high and 2% for 50 bond lengths, and 1% high and 13% for 53 coordination numbers. No formation energy or thermal conductivity was compared.", "properties": {"density": {"bar": "met", "least_change_taken_as_resolved": "12%"}, "Young's modulus": {"bar": "missed, with an error in a change of 21% (23% among films), against a bar of 11% and 64% for predicting no change", "least_change_taken_as_resolved": "26%"}, "refractive index": {"bar": "missed, with an error in a change of 4.1% among films, against a bar of 3.5% and 19% for predicting no change", "least_change_taken_as_resolved": "7%"}, "dielectric constant κ": {"bar": "missed, with an error in a change of 37% (45% among films), against a bar of 15% and 90% for predicting no change", "least_change_taken_as_resolved": "57%"}, "Tauc gap": {"bar": "missed, with an error in a change of 23%, against a bar of 9% and 39% for predicting no change", "least_change_taken_as_resolved": "26%"}, "mean bond length": {"bar": "missed, with an error in a change of 2.7% among films, against a bar of 2% and 22% for predicting no change", "least_change_taken_as_resolved": "4%"}, "mean coordination number": {"bar": "missed, with an error in a change of 13% (15% among films), against a bar of 10% and 69% for predicting no change", "least_change_taken_as_resolved": "17%"}}}, "atoms_in_the_cell": {"Ge": 10, "Hf": 8, "La": 4, "O": 66, "Ti": 12}, "density_g_per_cm3": 5.67, "youngs_modulus_gpa": 100.989, "mean_coordination": 5.529, "mean_bond_length_angstrom": 2.052, "formation_energy_ev_per_atom": -3.026, "static_dielectric_constant": 19.817, "refractive_index": 2.065, "tauc_gap_ev": 4.479, "bulk_modulus_gpa": 87.935, "shear_modulus_gpa": 38.587, "electronic_dielectric_constant": 4.108, "hse06_gap_between_levels_at_gamma_ev": 4.101, "failures": [], "structure_from_the_learned_potential": {"cubic_cell_side_angstrom": 10.891, "positions_angstrom": {"Ge": [[0.264, 8.711, 1.508], [3.631, 9.316, 9.004], [1.627, 10.611, 5.078], [7.117, 2.919, 3.543], [3.248, 1.213, 7.373], [1.737, 4.159, 3.479], [3.904, 6.502, 2.924], [0.087, 0.714, 7.711], [6.519, 8.263, 9.832], [1.369, 5.532, 6.354]], "Hf": [[9.625, 8.684, 8.98], [8.644, 2.779, 9.109], [5.663, 5.127, 5.464], [1.671, 1.119, 1.996], [7.416, 8.531, 6.238], [9.608, 5.804, 2.602], [10.39, 7.902, 5.031], [4.07, 6.048, 8.299]], "La": [[9.25, 0.496, 4.336], [6.383, 5.449, 0.89], [1.966, 3.502, 9.783], [3.881, 9.27, 1.542]], "O": [[9.482, 8.304, 6.765], [9.023, 1.885, 0.089], [8.851, 6.401, 9.056], [4.835, 0.978, 6.156], [10.797, 1.609, 2.91], [7.143, 6.408, 6.477], [6.745, 2.024, 8.182], [5.6, 4.696, 7.579], [7.28, 7.884, 0.444], [3.89, 8.088, 7.781], [10.364, 3.773, 9.233], [2.619, 2.678, 3.176], [2.216, 5.174, 7.848], [5.051, 9.185, 10.132], [3.967, 10.889, 8.389], [3.125, 6.844, 9.876], [4.06, 6.262, 6.105], [5.258, 2.506, 10.692], [1.751, 4.276, 5.21], [6.409, 0.353, 0.904], [2.54, 0.102, 3.602], [1.307, 7.111, 5.63], [4.787, 3.385, 4.994], [8.306, 4.155, 7.423], [8.943, 4.363, 1.364], [7.49, 4.371, 4.527], [0.76, 10.346, 1.48], [10.611, 5.239, 6.956], [0.152, 4.257, 2.72], [0.769, 5.594, 10.41], [10.855, 10.093, 8.506], [7.129, 4.216, 9.676], [3.827, 2.66, 8.159], [5.3, 5.774, 3.639], [6.022, 9.01, 2.697], [0.808, 2.505, 0.716], [8.355, 8.59, 4.408], [9.762, 5.921, 4.584], [1.563, 1.514, 8.256], [2.318, 9.281, 10.099], [5.07, 1.164, 3.283], [9.448, 1.497, 7.859], [4.55, 6.937, 1.368], [6.043, 3.299, 2.203], [8.56, 10.128, 10.165], [1.791, 7.831, 1.305], [2.498, 1.37, 5.765], [10.431, 8.238, 10.875], [0.417, 7.37, 8.68], [7.194, 1.821, 4.956], [5.483, 8.642, 5.672], [3.52, 0.84, 1.082], [9.767, 2.967, 5.223], [8.708, 10.054, 2.105], [7.479, 8.641, 8.401], [2.558, 5.435, 2.652], [7.572, 10.553, 6.362], [4.212, 4.584, 9.774], [10.352, 7.691, 2.71], [0.329, 9.567, 4.317], [0.189, 0.427, 5.976], [7.781, 6.56, 2.495], [5.978, 6.633, 9.284], [3.455, 7.965, 3.801], [2.637, 9.589, 6.067], [8.404, 2.062, 2.682]], "Ti": [[10.012, 2.801, 1.633], [5.356, 3.264, 9.082], [3.783, 8.164, 5.702], [6.582, 1.142, 6.555], [3.971, 1.851, 4.492], [5.211, 1.595, 1.393], [10.526, 5.646, 8.901], [7.602, 8.485, 2.485], [8.234, 0.222, 0.655], [9.175, 4.423, 5.74], [7.325, 5.555, 8.201], [1.534, 7.384, 10.313]]}}, "structure_relaxed_by_dft": {"cubic_cell_side_angstrom": 10.832, "positions_angstrom": {"Ge": [[0.215, 8.722, 1.517], [3.617, 9.3, 8.995], [1.628, 10.542, 5.001], [7.023, 2.896, 3.55], [3.237, 1.189, 7.289], [1.699, 4.123, 3.484], [3.82, 6.486, 2.907], [0.081, 0.696, 7.652], [6.497, 8.246, 9.807], [1.378, 5.511, 6.339]], "Hf": [[9.577, 8.617, 8.913], [8.603, 2.772, 9.06], [5.633, 5.103, 5.434], [1.645, 1.133, 1.931], [7.392, 8.472, 6.195], [9.535, 5.754, 2.575], [10.356, 7.851, 4.983], [4.054, 6.04, 8.289]], "La": [[9.184, 0.477, 4.306], [6.293, 5.411, 0.889], [1.961, 3.464, 9.716], [3.92, 9.304, 1.667]], "O": [[9.458, 8.245, 6.727], [8.964, 1.844, 0.082], [8.818, 6.382, 9.026], [4.79, 0.923, 6.088], [10.731, 1.587, 2.891], [7.124, 6.365, 6.421], [6.709, 2.012, 8.13], [5.573, 4.681, 7.54], [7.257, 7.833, 0.478], [3.891, 8.065, 7.772], [10.323, 3.748, 9.19], [2.61, 2.666, 3.138], [2.199, 5.163, 7.853], [5.035, 9.166, 10.125], [3.98, 0.031, 8.365], [3.117, 6.816, 9.867], [4.036, 6.236, 6.102], [5.32, 2.471, 10.598], [1.786, 4.242, 5.214], [6.377, 0.306, 0.916], [2.55, 0.07, 3.509], [1.33, 7.094, 5.617], [4.824, 3.326, 4.926], [8.265, 4.132, 7.389], [8.87, 4.335, 1.318], [7.45, 4.353, 4.507], [0.689, 10.36, 1.361], [10.562, 5.213, 6.931], [0.105, 4.202, 2.74], [0.773, 5.572, 10.398], [10.805, 10.041, 8.489], [7.102, 4.211, 9.616], [3.818, 2.661, 8.059], [5.202, 5.71, 3.614], [6.03, 8.97, 2.742], [0.776, 2.522, 0.694], [8.348, 8.566, 4.384], [9.724, 5.895, 4.561], [1.565, 1.501, 8.175], [2.271, 9.256, 10.048], [5.046, 1.078, 3.224], [9.387, 1.486, 7.806], [4.502, 6.954, 1.374], [5.963, 3.284, 2.192], [8.453, 10.028, 10.069], [1.776, 7.865, 1.358], [2.462, 1.363, 5.671], [10.368, 8.181, 10.816], [0.448, 7.335, 8.646], [7.145, 1.787, 4.951], [5.466, 8.623, 5.645], [3.494, 0.892, 1.016], [9.723, 2.943, 5.192], [8.725, 9.968, 2.063], [7.426, 8.559, 8.332], [2.456, 5.437, 2.639], [7.58, 10.488, 6.346], [4.2, 4.545, 9.754], [10.244, 7.636, 2.676], [0.366, 9.491, 4.192], [0.169, 0.353, 5.922], [7.699, 6.492, 2.536], [5.948, 6.606, 9.263], [3.435, 7.949, 3.82], [2.626, 9.571, 6.062], [8.32, 2.059, 2.668]], "Ti": [[9.918, 2.775, 1.628], [5.335, 3.249, 8.986], [3.767, 8.136, 5.711], [6.544, 1.094, 6.536], [3.966, 1.807, 4.43], [5.201, 1.596, 1.344], [10.506, 5.626, 8.886], [7.596, 8.406, 2.472], [8.189, 0.186, 0.632], [9.131, 4.405, 5.717], [7.305, 5.551, 8.174], [1.539, 7.389, 10.315]]}}, "run_times": ["melt and quench on the learned potential PET-MAD-S 1.6, 6 runs (98 to 104 atoms): 4,741 to 8,327 s each on 4 vCPUs (AMD EPYC).", "r²SCAN+rVV10 relaxation in VASP, 6 runs (98 to 104 atoms): 519 to 2,314 s each on 16 vCPUs (AMD EPYC, Intel Xeon).", "r²SCAN response to a field in VASP, 4 runs (98 to 101 atoms): 1,514 to 3,160 s each on 16 vCPUs (AMD EPYC, Intel Xeon).", "r²SCAN+rVV10 force constants in VASP, 4 runs (98 to 101 atoms): 1,145 to 2,871 s each on 16 vCPUs (AMD EPYC, Intel Xeon).", "r²SCAN+rVV10 elastic constants in VASP, 6 runs (98 to 104 atoms): 1,862 to 3,200 s each on 16 vCPUs (AMD EPYC, Intel Xeon).", "HSE06 levels in VASP, 4 runs (98 to 101 atoms): 229 to 468 s each on 16 vCPUs (AMD EPYC, Intel Xeon).", "r²SCAN optical spectrum in VASP, 4 runs (98 to 101 atoms): 618 to 903 s each on 16 vCPUs (AMD EPYC, Intel Xeon)."]}